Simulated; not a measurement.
{"film": "amorphous Ga–Zn oxide (Ga:Zn = 1:5)", "defect": "an oxygen vacancy", "method": "Plane-wave PAW DFT in VASP 6.6.1, with the potentials In_d, Ga_d_GW, Zn, O and H, at 450 eV, in a periodic amorphous cell of about 72 metal atoms, made self-consistent at the one k-point (¼, ¼, ¼). Each run begins with a rough one in PBEsol, which in a charged cell gives a BRMIX warning, as it starts from neutral atoms. Every run is a single point at a structure that r²SCAN relaxed in our DFT code, in a cell that a learned potential had quenched. A defect's structure is a minimum from a search about one site. It needn't be the lowest there, nor its charge the stable one. The cell has one defect for about 100 O, and a uniform background cancels any charge. Its O are matched to the perfect film's by the least movement, which also names any vacant site, and a distance from the defect is from the nearest of that site and its H. The O K edge is the absorption of X-rays by one O's 1s electron, in the dipole approximation, as the mean of three polarisations. The cell is made self-consistent, without spin, with a whole 1s electron or half of one taken from that O and from the cell, in the meta-GGA r²SCAN or LAK. With that density held, the empty levels are found at four special k-points. A line's energy is its level, plus the cost in total energy of the whole hole in the same functional, plus one constant for each method, which puts crystalline ZnO's highest peak at 537.6 eV, the median of seven published spectra, which span 1.1 eV. Lines are Gaussians, 1 eV wide at half height, and there are no vibrations or excitations of a second electron. Everything is for 528 to 548 eV. The edge is where the cross-section first reaches 0.25 Mb, the mean energy is weighted by it, and a peak is a maximum that stands out by 3% of the highest. An initial-state shift is the depth of r²SCAN's 1s level with no hole, less the mean in the perfect cell. For that, the levels of the half of the atoms that lie furthest from the defect are aligned with the perfect cell's. The O is the hydroxyl's, or at a vacancy the one within 4 Å whose level the vacancy changes most, up or down. It's compared with the O at the same site of the perfect film. A film's spectrum would be the mean over all its O. In, Ga and Zn count as bonded to O within 2.65, 2.35 and 2.5 Å, and to H within 2.45, 2.2 and 2.25, and H to O within 1.3.", "film's_making": "The film is modelled by 7 cubic, periodic and stoichiometric cells of 150 atoms, with no surface and no hydrogen of their own. A learned potential cooled each from a melt, at 30 K/ps from 1,900 to 700 K, at no pressure. Most compositions were cooled more slowly, but those like this one then tend to crystallise. 1 more of this film's cells was dropped for beginning to crystallise. r²SCAN relaxed the cells to zero pressure, though a cube keeps a shear stress of about 1 GPa, and aged them: it put a vacancy (neutral, and +2) or a proton at each O, or a hydride beside each metal atom, relaxed, undid that and relaxed again, and kept any form that was over 0.04 eV lower with no O–O or metal–metal bond. A wider search can still find lower ones. A sputtered or ALD film isn't made so, and its structure may differ.", "known_errors": "At three sites in r²SCAN with a whole hole, a 3×3×3 mesh in place of the four k-points changed the cross-section by 1% on average, and moved the edge and peaks by at most 0.1 eV, though a faint peak can come or go. No larger cell was tried, and no second code has repeated a spectrum.", "lab_check": "Six measured peaks of crystalline β-Ga₂O₃, In₂O₃ and Mg(OH)₂ were compared with our nearest ones. On the scale that we had fixed beforehand, from the highest peaks of ZnO and MgO, r²SCAN's with a whole hole were 1.0 eV off on average, or 30% of the peaks' spacing, which misses our bar of 15%. That matched different peaks of MgO, so after seeing the spectra we set the scale here on ZnO alone. On it the miss is 0.5 eV (15%) with a whole hole in either functional, which is no fresh test. Half a hole does as well on the oxides, but gives no separate first peak in the hydroxide. The heights weren't checked, and we found no measured spectrum of a film like these or of a defect.", "series": "O K edges: oxygen vacancies in amorphous Ga–Zn oxide (Ga:Zn = 1:5)", "cell": {"name": "cell 7, site 113", "atoms_with_no_defect": "Ga12 Zn60 O78", "side_Å": 12.29, "film's_density_g/cm³": 5.27}, "charge": "0", "metals_about_the_vacant_site_in_the_perfect_film": "Zn5", "atoms_within_4_Å_of_the_defect_or_described_below,_by_their_numbers_in_this_cell,_xyz_in_Å": "the vacant site: 0.00 0.00 0.00; Zn 27: -1.74 0.66 -0.57; Zn 39: -0.16 -1.15 -1.57; Zn 70: 0.75 1.05 -1.62; Zn 54: 0.74 -2.04 1.01; Zn 24: -0.47 0.78 2.44; O 86: -0.77 2.29 -1.27; O 107: -0.30 -1.13 2.51; O 105: -0.36 -2.72 -0.47; O 116: -1.99 -0.25 -2.30; Zn 12: 0.19 3.12 0.20; O 119: 0.58 2.36 2.01; O 113: 2.54 -1.36 1.29; Zn 49: 3.16 0.06 0.08; O 126: 2.60 1.47 -1.19; O 131: -3.37 1.15 0.29; O 79: 1.16 -1.76 -2.89; O 94: 1.20 1.28 -3.55; Zn 52: -2.06 -2.05 2.71", "about_this_form": ["In r²SCAN this form's highest filled level lies 0.3 to 0.7 eV under the conduction edge. ", "The perfect film here is a lower form of the cell, to which the search for this defect led."], "O": "atom 105", "is": "the most changed O within 4 Å", "neighbours_(and_how_many_O_each_metal_has)": "Zn at 1.93 Å (3 O), Zn at 1.97 Å (4 O), Zn at 2.01 Å (4 O), Zn at 2.02 Å (4 O)", "from_the_defect_Å": 2.79, "in_the_perfect_film": "Zn at 1.93 Å (4 O), Zn at 1.97 Å (4 O), Zn at 1.99 Å (4 O), Zn at 2.02 Å (5 O)", "moved_from_there_Å": 0.05, "initial-state_shift_in_r²SCAN_eV": 0.17, "of_which_the_change_from_the_perfect_film_eV": 0.29, "absorption_in_the_perfect_film": {"cross-section_in_Mb_at_every_0.5_eV_from_528_eV": {"r²SCAN, whole hole": "0.00 0.00 0.00 0.00 0.00 0.01 0.03 0.09 0.23 0.46 0.73 0.91 0.86 0.79 0.81 0.92 0.98 0.94 0.87 0.83 0.79 0.74 0.65 0.54 0.43 0.40 0.43 0.42 0.41 0.42 0.43 0.39 0.37 0.40 0.41 0.40 0.41 0.40 0.38 0.37 0.37", "r²SCAN, half a hole": "0.00 0.00 0.00 0.00 0.01 0.03 0.07 0.15 0.27 0.43 0.63 0.78 0.83 0.81 0.88 0.99 1.06 1.06 1.01 1.02 1.05 0.97 0.84 0.67 0.56 0.57 0.55 0.51 0.53 0.55 0.51 0.46 0.46 0.47 0.47 0.49 0.48 0.45 0.42 0.41 0.42", "LAK, whole hole": "0.00 0.00 0.00 0.00 0.00 0.01 0.04 0.11 0.28 0.55 0.80 0.91 0.81 0.73 0.76 0.90 0.95 0.88 0.81 0.78 0.76 0.70 0.62 0.51 0.41 0.39 0.43 0.41 0.39 0.41 0.40 0.36 0.35 0.38 0.39 0.39 0.39 0.39 0.37 0.36 0.38"}, "peaks_in_eV_(and_Mb)": {"r²SCAN, whole hole": "533.6 (0.92), 535.9 (0.98), 541.1 (0.44), 544.9 (0.41)", "r²SCAN, half a hole": "536.2 (1.07), 537.9 (1.05), 542.4 (0.55), 545.5 (0.49)", "LAK, whole hole": "533.4 (0.91), 535.8 (0.95), 541.1 (0.43), 544.8 (0.40)"}, "edge_eV": {"r²SCAN, whole hole": 532.06, "r²SCAN, half a hole": 531.92, "LAK, whole hole": 531.93}, "mean_energy_eV": {"r²SCAN, whole hole": 538.66, "r²SCAN, half a hole": 538.89, "LAK, whole hole": 538.58}}, "absorption_with_the_defect": {"cross-section_in_Mb_at_every_0.5_eV_from_528_eV": {"r²SCAN, whole hole": "0.00 0.00 0.00 0.00 0.00 0.01 0.04 0.12 0.29 0.48 0.63 0.82 1.00 1.04 0.93 0.90 0.94 0.97 0.88 0.74 0.65 0.59 0.54 0.49 0.42 0.37 0.37 0.37 0.36 0.40 0.43 0.42 0.42 0.45 0.48 0.47 0.46 0.43 0.38 0.33 0.32", "r²SCAN, half a hole": "0.00 0.00 0.00 0.00 0.01 0.05 0.10 0.20 0.32 0.44 0.60 0.80 0.99 1.01 1.00 1.04 1.11 1.11 1.04 0.99 0.90 0.79 0.70 0.60 0.50 0.48 0.48 0.44 0.46 0.50 0.50 0.49 0.50 0.54 0.55 0.56 0.54 0.46 0.39 0.35 0.36", "LAK, whole hole": "0.00 0.00 0.00 0.00 0.00 0.01 0.06 0.16 0.35 0.51 0.65 0.85 1.01 0.97 0.85 0.85 0.90 0.91 0.82 0.70 0.63 0.57 0.52 0.47 0.40 0.36 0.37 0.36 0.35 0.39 0.41 0.40 0.40 0.43 0.46 0.45 0.44 0.42 0.37 0.33 0.32"}, "peaks_in_eV_(and_Mb)": {"r²SCAN, whole hole": "534.3 (1.05), 536.4 (0.97), 545.1 (0.48)", "r²SCAN, half a hole": "536.2 (1.13), 545.6 (0.56)", "LAK, whole hole": "534.1 (1.02), 536.3 (0.92), 545.1 (0.46)"}, "edge_eV": {"r²SCAN, whole hole": 531.89, "r²SCAN, half a hole": 531.71, "LAK, whole hole": 531.76}, "mean_energy_eV": {"r²SCAN, whole hole": 538.62, "r²SCAN, half a hole": 538.74, "LAK, whole hole": 538.55}}, "change_from_the_perfect_film_eV": {"edge": {"r²SCAN, whole hole": -0.16, "r²SCAN, half a hole": -0.21, "LAK, whole hole": -0.17}, "mean energy": {"r²SCAN, whole hole": -0.04, "r²SCAN, half a hole": -0.15, "LAK, whole hole": -0.03}}, "run_times": ["r²SCAN ground state, with core levels and field gradients, in VASP, 2 runs (149 to 150 atoms): 416 to 450 s each on 16 vCPUs (AMD EPYC, Intel Xeon).", "r²SCAN single point with a core hole, and its absorption at that density, in VASP, 2 runs (149 to 150 atoms): 1,216 to 1,294 s each on 16 vCPUs (AMD EPYC, Intel Xeon).", "r²SCAN single point with half a core hole, and its absorption at that density, in VASP, 2 runs (149 to 150 atoms): 1,386 to 1,403 s each on 16 vCPUs (AMD EPYC, Intel Xeon).", "LAK single point with a core hole, and its absorption at that density, in VASP, 2 runs (149 to 150 atoms): 1,294 to 1,517 s each on 16 vCPUs (AMD EPYC).", "LAK ground state, with core levels and field gradients, in VASP, 2 runs (149 to 150 atoms): 485 to 579 s each on 16 vCPUs (AMD EPYC)."]}